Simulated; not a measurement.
{"formula": "BeSnAsP", "space_group": "I2_12_12_1", "property": "lattice thermal conductivity", "of": {"temperature_K": 300}, "method": {"name": "the phonons' Boltzmann equation with three-phonon, four-phonon and isotope scattering, and wave-like tunnelling between branches, on forces from r²SCAN", "program": "The DFT code, phono3py 4.13 and FourPhonon 1.3, with our own scripts for the force constants", "known_error": "In our test of r²SCAN near 300 K on 44 crystals that are bonded in three dimensions, it lay typically 13% above single crystals' measured values and 50% above polycrystals', and one in ten was off by a factor of 2."}, "notes": ["As and P are ordered here on sites with like surroundings, over which a real sample may mix them at random. The conductivity is the ordered model's. Scattering by disorder is left out, so the disordered alloy's may be several times lower, above all where it mixes unlike masses.", "The conductivity is a mean over directions, for the perfect lattice as it is at 0 K, whether or not that survives to this temperature.", "The force constants were fitted to the forces in 178 randomly displaced supercells, with Born charges found by perturbation theory with r²SCAN.", "The strongest bonds set the cubic forces' share, which says little of a loosely held atom.", "The carriers' medians are weighted by the heat that each mode carries, and that of the free path needn't be the product of the other two. These medians follow whichever modes still carry the heat, so more scattering can raise them.", "Branches are counted from the lowest at each wavevector.", "The phonons' mesh has 1,210 wavevectors, and a listed mode's share of the heat is that of all its equivalent wavevectors together. The modes nearest Γ also stand for the longer waves that the mesh misses, so their shares, and those of the lowest frequencies, depend on the mesh.", "The grains' walls are taken to scatter every phonon. The values by axis within one grain have the bulk crystal's tunnelling.", "Wavevectors q are in the reciprocal axes of the conventional cell.", "The values leave out spin–orbit coupling."], "values": {"conductivity_W_per_m_K": 25, "conductivity_by_axis_W_per_m_K": {"a": 25, "b": 26, "c": 23}, "isotopically_pure_conductivity_W_per_m_K": 27, "conductivity_in_100_nm_grains_W_per_m_K": 7.3, "conductivity_by_axis_within_one_100_nm_grain_W_per_m_K": {"a": 7.4, "b": 8.1, "c": 6.2}, "frequency_below_which_heat_is_carried_in_100_nm_grains_cm-1": {"50%": 70, "90%": 189}, "percent_of_heat_by_the_lowest_three_branches_in_100_nm_grains": 69, "lattice_thermal_diffusivity_mm2_per_s": 15, "isochoric_heat_capacity_MJ_per_m3_K": 1.67, "heat_carriers": {"median_free_path_nm": 350, "median_speed_km_per_s": 2.7, "median_lifetime_ps": 110, "percent_of_heat_capacity_that_carries_half_the_heat": 0.72}, "frequency_below_which_heat_is_carried_cm-1": {"50%": 51, "90%": 89}, "percent_of_heat_by_frequency_cm-1": {"0 to 40": 35, "40 to 60": 32, "60 to 80": 20, "80 to 100": 6, "100 to 120": 3, "over 120": 5}, "percent_of_heat_by_branch": {"1": 39, "2": 22, "3": 28, "4": 2, "5": 2, "6": 2, "7 to 24": 5}, "modes_that_carry_the_most_heat": [{"branch": 1, "at": "q = (1/11, 1/11, 0)", "equivalent_wavevectors": 4, "frequency_cm-1": 21, "speed_km_per_s": 2.6, "lifetime_ps": 1100, "percent_of_heat": 3.8}, {"branch": 1, "at": "q = (1/11, 0, 1/5)", "equivalent_wavevectors": 4, "frequency_cm-1": 22, "speed_km_per_s": 2.7, "lifetime_ps": 930, "percent_of_heat": 3.6}, {"branch": 3, "at": "q = (1/11, 0, 0)", "equivalent_wavevectors": 2, "frequency_cm-1": 28, "speed_km_per_s": 5.0, "lifetime_ps": 440, "percent_of_heat": 3.2}, {"branch": 3, "at": "q = (0, 1/11, 0)", "equivalent_wavevectors": 2, "frequency_cm-1": 28, "speed_km_per_s": 5.0, "lifetime_ps": 440, "percent_of_heat": 3.2}, {"branch": 1, "at": "q = (0, 1/11, 1/5)", "equivalent_wavevectors": 4, "frequency_cm-1": 22, "speed_km_per_s": 2.7, "lifetime_ps": 780, "percent_of_heat": 3.0}, {"branch": 3, "at": "q = (0, 0, 1/5)", "equivalent_wavevectors": 2, "frequency_cm-1": 31, "speed_km_per_s": 5.0, "lifetime_ps": 360, "percent_of_heat": 2.9}, {"branch": 3, "at": "q = (1/11, 1/11, 0)", "equivalent_wavevectors": 4, "frequency_cm-1": 43, "speed_km_per_s": 5.2, "lifetime_ps": 190, "percent_of_heat": 2.7}, {"branch": 3, "at": "q = (1/11, 1/11, 1/5)", "equivalent_wavevectors": 8, "frequency_cm-1": 56, "speed_km_per_s": 5.1, "lifetime_ps": 82, "percent_of_heat": 2.0}], "heat_capacity_weighted_anharmonic_linewidth_percent_of_frequency": 0.37, "cubic_forces_at_classical_thermal_displacements_percent_of_harmonic": 16, "four_phonon_percent_of_heat_carrying_phonons_scattering": 6, "tunnelling_percent_of_conductivity": 0}, "structure": {"cell": {"a": 5.509, "b": 5.508, "c": 11.087}, "sites": [["Be", "4c", 0, 0.25, 0.1321], ["Sn", "4c", 0, 0.25, 0.6268], ["As", "4b", 0.25, 0.443, 0], ["P", "4a", 0.2026, 0, 0.25]], "relaxed_in": "r²SCAN", "starting_structure": "a calculated one from the Open Quantum Materials Database"}, "ground_state": {"method": "r²SCAN", "program": "dft", "energy_above_hull_meV_per_atom": 8, "magnetic_order": "none"}, "notes_on_the_results": {"notes": ["The conductivity would be 6% higher without four-phonon scattering, and 1% lower in the relaxation-time approximation.", "Our own correction for the longest sound waves, which phono3py's mesh samples poorly, gives 13% of the conductivity.", "By the fitted force constants, the lowest optical mode at Γ is 93 cm⁻¹, with 69% of its kinetic energy on Sn and 21% on As; and the lowest mode of the waves that double the cell, at q = (1/2, 1/2, 0), is 65 cm⁻¹, with 61% of its kinetic energy on Sn and 35% on As.", "A separate calculation of its harmonic spectrum, by frozen waves, found no imaginary mode at its own wavevectors.", "The remaining notes are on the crystal's structure and ground state.", "At its size, the gap in r²SCAN is typically 20 to 40% too narrow, by our tests, and can be under half the real one."]}, "run_times": {"this_property": ["Drawing of randomly displaced supercells: 1 s on 4 vCPUs (AMD EPYC).", "r²SCAN single point, 72 runs: from 7 s (40 atoms, 9 k-points) to 25 s (32 atoms, 18 k-points) on 16 vCPUs, summing to 13 min.", "r²SCAN single point, 110 runs: from 12 s (24 atoms, 9 k-points) to 30 s (32 atoms, 12 k-points) on 4 vCPUs (AMD EPYC), summing to 40 min.", "r²SCAN DFPT permittivity and Born charges with their ground state (8 atoms, 128 k-points, 432-point k-mesh for the density and further k-points of its own for the field's response): 2.7 min on 16 vCPUs (AMD EPYC).", "phono3py and FourPhonon, phonon Boltzmann transport with three-phonon scattering and randomly sampled four-phonon processes, after a fit of force constants to given forces (8 atoms, 1,210 three-phonon q-points): 5.8 min on 16 vCPUs (AMD EPYC).", "Together these used 8.4 vCPU-hours."]}}